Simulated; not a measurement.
{"formula": "Rb3(O2)F5", "space_group": "Cc", "property": "band gap", "method": {"name": "HSE06, without phonons or spin–orbit coupling", "program": "dft", "known_error": "We have no test on such magnets, and in our tests on 44 magnetic insulators of 3d metals HSE06 missed the measured gap by 0.7 eV on average."}, "notes": ["Coordinates of k are in the reciprocal axes of the conventional cell.", "The remaining notes are on the crystal's structure and ground state.", "r²SCAN can choose the wrong magnetic order, or give one to a crystal that really has none."], "caution": "The crystal's structure or ground state is in some doubt; see the notes after the results.", "values": {"band_gap_eV": 2.91, "gap_type": "direct", "valence_top_at": "zone-boundary point k = (0.5, 0.5, 0)", "conduction_bottom_at": "zone-boundary point k = (0.5, 0.5, 0)", "least_direct_gap_eV": 2.91, "sizes_of_the_largest_moments_within_atomic_spheres_μB": {"O": 0.56, "F": 0.49}}, "structure": {"cell": {"a": 11.736, "b": 10.892, "c": 7.394, "beta": 107.79}, "sites": [["Rb", "4a", 0, 0.0396, 0], ["Rb", "4a", 0.144, 0.4056, 0.7978], ["Rb", "4a", 0.3533, 0.0997, 0.6939], ["O", "4a", 0.2839, 0.2339, 0.2021], ["O", "4a", 0.3578, 0.195, 0.1341], ["F", "4a", 0.122, 0.1469, 0.7612], ["F", "4a", 0.1858, 0.0175, 0.3451], ["F", "4a", 0.3143, 0.4789, 0.1537], ["F", "4a", 0.3754, 0.3556, 0.7363], ["F", "4a", 0.4977, 0.0211, 0.4944]], "relaxed_in": "r²SCAN", "starting_structure": "a calculated one from the Alexandria database"}, "ground_state": {"method": "r²SCAN", "program": "dft", "energy_above_hull_meV_per_atom": 47, "band_gap_eV": 1.12, "magnetic_order": "antiferromagnetic", "kind_of_order_is_decided_in_this_method": false}, "notes_on_the_results": {"notes": ["The valence bands are as high at Γ, to within 0.01 eV.", "The remaining notes are on the crystal's structure and ground state.", "The crystal's relaxation began in space group C2/c with 20 atoms in the primitive cell, and didn't keep that symmetry.", "The magnetic order is undecided, since the lowest states are too close to rank with confidence.", "The gap depends on the order: in r²SCAN and on the same k-points, another state, with a net moment of 2.0 μB per formula unit, has a gap that is 0.06 eV wider."]}, "run_times": {"this_property": ["HSE06 single point with band energies (20 atoms, 18 k-points, bands at 5 k-points, spin-polarised): 62 s on 16 vCPUs (Intel Xeon)."]}}